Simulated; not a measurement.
{"material": "anatase TiO₂ with 1 Ca for Ti and 2 F for O in 16 formula units, in the lowest arrangement found, stress-free", "wanted": "its permittivity, soft modes and gap, as a capacitor's dielectric", "series": ["anatase TiO₂ with 1 Ca for Ti in 16 formula units, made neutral, in the lowest arrangement found, stress-free: what makes it neutral changes", "anatase TiO₂ with 1 M for Ti and 2 F for O in 16 formula units, in the lowest arrangement found, stress-free: M changes", "anatase TiO₂ with n times 1 Ca for Ti and 2 F for O, in the lowest arrangement found, stress-free: the share changes"], "method": "Plane-wave PAW DFT in VASP 6.6.1 (a patched build, r10), at 0 K and without spin, in a neutral periodic cell, Ti₁₅CaO₃₀F₂. It has a cutoff of 600 eV, mostly the GW potentials, a correction for Pulay stress, and 4 k-points, moved a quarter of a step off Γ. The learned potential PET-MAD relaxed all 104 distinct arrangements of the added and missing atoms. It then searched for distortions from 222 shaken starts, and PBEsol relaxed its lowest minimum. The arrangements had two searches, of which the second and longer favoured symmetric ones, and replaced the first only if PBEsol put it 3 meV per formula unit lower. Each functional relaxed the atoms and the lattice itself, and went on downhill wherever a vibration at Γ was unstable, alone or with a strain, whose stiffness was taken from the learned potential. So only distortions with this cell's period were tried. Force constants are by central differences: along all 141 directions in PBEsol, and along the soft and polar ones (24 in r²SCAN+rVV10 and 24 in the LDA) in the others, with PBEsol's between the rest. Optical permittivities and Born charges are by perturbation theory, which VASP doesn't have for meta-GGAs. So each permittivity that is labelled r²SCAN+rVV10 has that functional's structure and forces, but PBEsol's optical part and Born charges on that structure. For fields of 1 MV/cm, the atoms are relaxed at fixed strain under the field's forces on their zero-field Born charges, with the symmetry that the field leaves. Gaps are on a finer mesh through Γ. A hybrid's is for the r²SCAN+rVV10 structure, as PBEsol's gap there plus the hybrid's change from it on a coarse mesh. The dielectric-dependent hybrid is PBE0 with its share of exact exchange set to 1 over PBEsol's mean optical permittivity there.", "definitions": "Permittivities are relative and at fixed strain, for one domain with classical ions at 0 K, and have no part from moving walls, hopping defects or carriers. a, b and c are the conventional axes of the ideal anatase structure, as this cell deforms them. Where it shears them, values along a, b and c are along the three perpendicular directions that lie nearest to them. A mean is a third of the trace. A numerical range is for every force constant being 0.1 eV/Å² stiffer or softer, and a permittivity is given as over a value where a direction that carries a dipole is too flat to resolve. The permittivity between two fields is the change in electric displacement over the change in field, each applied to the relaxed cell. An axis's soft mode is the lowest transverse vibration that gives at least a tenth of the ions' permittivity along it, or else the one that gives most. Where several give about a tenth, a slight change in the forces can change which that is. A negative frequency is an imaginary one. A polar distortion is one that allows a polarisation which the ions on their ideal sites wouldn't, and may be only a dopant's off-centring. Shifts are from the nearest ideal sites, less the anions' mean shift. Their polarisation has no part from the electrons, and includes that of the atoms that move around a dopant or vacancy, which isn't ferroelectricity. Space groups hold within 0.012 Å, and coordinations are Hoppe's effective ones. A cell's framework is the bonds of the cations on Ti's sites, up to 1.3 times each one's mean length. The cell counts as its phase while it keeps most of the ideal framework's bonds, gains few others, and keeps roughly its shape, so it may be tilted, distorted, or rebuilt around a dopant.", "known_errors": ["Against measurements, where the first method is judged by marks that were set beforehand. In these checks alone, a cell with any polar distortion counts as having a 1/ε of 0, since none of the measured crystals is ferroelectric.", "1/ε of rutile, anatase, SnO₂ and GeO₂ at room temperature, in r²SCAN+rVV10, PBEsol and the LDA: 7 values are off by a mean 27%, 31% and 21%, or with signs −23%, −31% and −19% (mark 20%). That misses.", "1/ε of rutile, titanates and BaZrO₃ under 50 K, in r²SCAN+rVV10, PBEsol and the LDA: 6 values are off by a mean 32%, 49% and 31%, or with signs −27%, −49% and −2.7% (mark 20%). That misses.", "1/ε between undoped oxides or their axes, in r²SCAN+rVV10, PBEsol and the LDA: 20 changes are off by 23%, 24% and 26% of their mean size (mark 50%); the sign is right in 20, 20 and 20 of 20 (mark 80%). That passes. Scored again afterwards, with each polar cell's own permittivity: 20 changes are off by 24%, 26% and 26% of their mean size; the sign is right in 20, 19 and 20 of 20.", "1/ε with doping or alloying, in rutile, perovskites and MgO, where Al in rutile has only a sign, in r²SCAN+rVV10, PBEsol and the LDA: 7 changes are off by 132%, 122% and 136% of their mean size (mark 50%); the sign is right in 8, 5 and 7 of 10 (mark 80%). That misses. Scored again afterwards, with each polar cell's own permittivity: 7 changes are off by 62%, 72% and 63% of their mean size; the sign is right in 8, 6 and 7 of 10.", "SrTiO₃'s permittivity between ±1 MV/cm at room temperature, from a fit that is probably extrapolated, and which of two directions in rutile a field lowers more, in r²SCAN+rVV10, PBEsol and the LDA: 1 value is off by 39%, 54% and 17%, or with signs 39%, 54% and 17% (mark 30%); the sign is right in 1, 1 and 1 of 1 (mark 100%). That misses.", "Undoped oxides' soft modes at room temperature, in r²SCAN+rVV10, PBEsol and the LDA: 11 values are off by a mean 17%, 27% and 15%, or with signs −14%, −27% and −9% (mark 15%). That misses.", "Undoped oxides' lattice constants at room temperature, in r²SCAN+rVV10, PBEsol and the LDA: 12 values are off by a mean 0.2%, 0.3% and 1.2%, or with signs −0.2%, −0.3% and −1.2% (mark 0.5%). That passes.", "Undoped oxides' optical permittivity, which for the first method is PBEsol's on its structure, in r²SCAN+rVV10, PBEsol and the LDA: 7 values are off by a mean 15%, 16% and 15%, or with signs 15%, 16% and 15% (mark 10%). That misses.", "Undoped oxides' gaps, mostly optical ones, in HSE06, the dielectric-dependent hybrid, r²SCAN+rVV10, PBEsol and the LDA: 18 values are off by a mean 8%, 6%, 29%, 42% and 40%, or with signs −2.6%, 3.0%, −29%, −42% and −40% (mark 10%); 11 changes are off by 38%, 20%, 38%, 48% and 43% of their mean size (mark 50%); the sign is right in 10, 11, 10, 9 and 10 of 11 (mark 80%). That passes.", "A ferroelectric cell's permittivity is that of one frozen domain. So a dopant or strain that makes it more polar can lower it here, and yet raise it at room temperature, by bringing the Curie point nearer. No such permittivity has a check against measurements.", "A finer k-mesh moved a soft mode's force constant by up to 0.1 eV/Å² in rutile, anatase and SrTiO₃, which is about 3% of a permittivity of 100, and 30% of one of 1,000. Equivalent axes can differ by as much. Four cases were repeated whole on finer meshes, which moved their gaps by under 1%.", "In the first 63 repeats in Quantum ESPRESSO, with other potentials, PBEsol's 1/ε differed by a median 3%. Soft crystals differed more: KTaO₃'s permittivity was about 330 here and 2,500 there, and BaO's 109 and 75.", "A doped cell is one arrangement, and not an average over them. So the arrangement, and the cell's shape, can decide the sign of a change, and of a trend with the share.", "The learned potential slightly favours polar forms. Of the first 135 cells that were searched again from another seed, two ended lower, by 1 and 4 meV per formula unit. "], "static_permittivity_along_a_b_c": {"r²SCAN+rVV10": [48.5, 48.5, 24.6], "PBEsol": [52.5, 52.5, 26.1], "LDA": [43.7, 43.7, 24.2]}, "mean_static_permittivity": {"r²SCAN+rVV10": 40.5, "PBEsol": 43.7, "LDA": 37.2}, "optical_permittivity_along_a_b_c": {"PBEsol on the r²SCAN+rVV10 structure": [6.19, 6.19, 5.84], "PBEsol": [6.17, 6.17, 5.84], "LDA": [6.21, 6.21, 5.85]}, "along b (the most polarisable axis in PBEsol)": {"static_permittivity's_numerical_range": {"r²SCAN+rVV10": [47.6, 49.6], "PBEsol": [51.5, 53.8], "LDA": [43.0, 44.5]}, "permittivity_between_fields_of_±1_MV_per_cm": {"r²SCAN+rVV10": 48.1, "PBEsol": 51.8, "LDA": 43.5}, "polarisation_gained_in_each_field_uC_per_cm2": {"r²SCAN+rVV10": [4.17, 4.17], "PBEsol": [4.5, 4.5], "LDA": [3.77, 3.77]}, "energy_stored_in_each_field_J_per_cm3": {"r²SCAN+rVV10": [2.09, 2.09], "PBEsol": [2.23, 2.23], "LDA": [1.89, 1.89]}}, "soft_mode_along_a_b_c_per_cm": {"r²SCAN+rVV10": [251, 251, 317], "PBEsol": [160, 160, 257], "LDA": [250, 250, 322]}, "its_share_of_the_ions'_permittivity": {"r²SCAN+rVV10": [0.45, 0.45, 0.44], "PBEsol": [0.1, 0.1, 0.11], "LDA": [0.24, 0.24, 0.42]}, "the_cell's_lowest_and_highest_optical_vibration_per_cm": {"PBEsol": [70, 837]}, "gap_eV": {"r²SCAN+rVV10": 2.57, "PBEsol": 2.18, "LDA": 2.16, "HSE06": 3.74, "dielectric-dependent hybrid": 3.68}, "dielectric-dependent_hybrid's_share_of_exact_exchange": 0.165, "space_group": {"r²SCAN+rVV10": "P-4m2", "PBEsol": "P-4m2", "LDA": "P-4m2"}, "a_b_c_A": {"r²SCAN+rVV10": [3.781, 3.781, 9.867], "PBEsol": [3.778, 3.778, 9.884], "LDA": [3.749, 3.749, 9.786]}, "angles_deg": {"r²SCAN+rVV10": [90.0, 90.0, 90.0], "PBEsol": [90.0, 90.0, 90.0], "LDA": [90.0, 90.0, 90.0]}, "volume_per_formula_unit_A3": {"r²SCAN+rVV10": 35.27, "PBEsol": 35.26, "LDA": 34.38}, "mean_polar_shift_of_Ti_along_a_b_c_A": {"r²SCAN+rVV10": [0.0, 0.0, 0.0], "PBEsol": [0.0, 0.0, 0.0], "LDA": [0.0, 0.0, 0.0]}, "what_explains_them_in_r²SCAN+rVV10": {"by_element": {"Ti": {"mean_bond_A": 1.935, "shortest_bond_A": 1.83, "coordination": 5.8, "largest_shift_A": 0.16, "mean_PBEsol_born_charge_along_a_b_c_e": [6.31, 6.31, 5.61]}, "Ca": {"mean_bond_A": 2.29, "shortest_bond_A": 2.284, "coordination": 6.0, "largest_shift_A": 0.0, "mean_PBEsol_born_charge_along_a_b_c_e": [2.43, 2.43, 2.69]}, "O": {"largest_shift_A": 0.42, "mean_PBEsol_born_charge_along_a_b_c_e": [-3.09, -3.09, -2.83]}, "F": {"largest_shift_A": 0.67, "mean_PBEsol_born_charge_along_a_b_c_e": [-2.15, -2.15, -0.92]}}, "framework's_bonds": {"ideal": 96, "lost": 2, "new": 0}, "valence_edge": {"over_the_mean_potential_at_the_oxygen_cores_eV": 122.34, "elements'_shares": {"O": 0.94}}, "conduction_edge": {"over_the_mean_potential_at_the_oxygen_cores_eV": 124.9, "elements'_shares": {"Ti": 0.98}}}, "changes": {"from": "anatase TiO₂, stress-free", "1000 over the mean static permittivity": {"r²SCAN+rVV10": 3.7, "PBEsol": 3.6, "LDA": 4.5, "methods_agree_on_the_sign": "yes"}, "the permittivity between fields of ±1 MV/cm along the most polarisable axis": {"r²SCAN+rVV10": -9.2, "PBEsol": -10.8, "LDA": -9.6, "methods_agree_on_the_sign": "yes"}, "the gap, in eV": {"r²SCAN+rVV10": 0.02, "PBEsol": 0.04, "LDA": 0.05, "HSE06": 0.05, "dielectric-dependent hybrid": 0.18, "methods_agree_on_the_sign": "too close to tell"}}, "r²SCAN+rVV10_structure": {"cell_A": [[7.562, 0.0, 0.0], [0.0, 7.562, 0.0], [0.0, 0.0, 9.867]], "fractional_positions": {"Ti": "0.0000 0.0045 0.9953; 0.2455 0.2500 0.5047; 0.0000 0.2500 0.2500; 0.2489 0.0011 0.7500; 0.0000 0.4955 0.9953; 0.2604 0.7500 0.5140; 0.0000 0.7500 0.2354; 0.2489 0.4989 0.7500; 0.5000 0.9896 0.9860; 0.7545 0.2500 0.5047; 0.5000 0.2500 0.2646; 0.7511 0.0011 0.7500; 0.5000 0.5104 0.9860; 0.7396 0.7500 0.5140; 0.7511 0.4989 0.7500", "Ca": "0.5000 0.7500 0.2500", "O": "0.0000 0.0036 0.1987; 0.2481 0.2500 0.7067; 0.0000 0.2500 0.4582; 0.2484 0.0011 0.9515; 0.2489 0.0016 0.5485; 0.0000 0.2500 0.0418; 0.2464 0.2500 0.3013; 0.0000 0.0019 0.7933; 0.0000 0.4964 0.1987; 0.2519 0.7500 0.7141; 0.2484 0.4989 0.9515; 0.2489 0.4984 0.5485; 0.0000 0.7500 0.0410; 0.2125 0.7500 0.3241; 0.0000 0.4981 0.7933; 0.5000 0.0375 0.1759; 0.7519 0.2500 0.7067; 0.5000 0.2500 0.4590; 0.7516 0.0011 0.9515; 0.7511 0.0016 0.5485; 0.7536 0.2500 0.3013; 0.5000 0.9981 0.7859; 0.5000 0.4625 0.1759; 0.7481 0.7500 0.7141; 0.5000 0.7500 0.4815; 0.7516 0.4989 0.9515; 0.7511 0.4984 0.5485; 0.5000 0.7500 0.0185; 0.7875 0.7500 0.3241; 0.5000 0.5019 0.7859", "F": "0.0000 0.7500 0.5254; 0.5000 0.2500 0.9746"}}, "run_times": ["a search with the learned potential PET-MAD (48 atoms): 328 s on 16 vCPUs (AMD EPYC).", "a search with the learned potential PET-MAD (48 atoms): 513 s on 32 vCPUs (AMD EPYC).", "PBEsol relaxation in VASP, 2 runs (48 atoms): 288 to 356 s each on 32 vCPUs (AMD EPYC).", "PBEsol forces on displaced atoms in VASP, 2 runs (48 atoms): 2,333 to 2,460 s each on 32 vCPUs (AMD EPYC).", "r²SCAN+rVV10 relaxation in VASP (48 atoms): 1,282 s on 32 vCPUs (Intel Xeon).", "PBEsol permittivity and Born charges by perturbation theory in VASP, 2 runs (48 atoms): 1,572 to 2,100 s each on 32 vCPUs (AMD EPYC).", "r²SCAN+rVV10 forces on displaced atoms in VASP, 3 runs (48 atoms): 1,043 to 1,478 s each on 32 vCPUs (AMD EPYC, Intel Xeon).", "r²SCAN+rVV10 relaxation under constant forces in VASP (48 atoms): 1,481 s on 32 vCPUs (Intel Xeon).", "r²SCAN+rVV10 levels on a fine mesh in VASP (48 atoms): 1,159 s on 32 vCPUs (Intel Xeon).", "PBEsol relaxation under constant forces in VASP (48 atoms): 334 s on 32 vCPUs (AMD EPYC).", "PBEsol levels on a fine mesh in VASP, 2 runs (48 atoms): 845 to 1,043 s each on 32 vCPUs (AMD EPYC).", "LDA relaxation in VASP (48 atoms): 402 s on 32 vCPUs (AMD EPYC).", "LDA forces on displaced atoms in VASP, 2 runs (48 atoms): 291 to 1,079 s each on 32 vCPUs (AMD EPYC).", "LDA permittivity and Born charges by perturbation theory in VASP (48 atoms): 1,999 s on 32 vCPUs (AMD EPYC).", "LDA relaxation under constant forces in VASP (48 atoms): 201 s on 32 vCPUs (Intel Xeon).", "LDA levels on a fine mesh in VASP (48 atoms): 845 s on 32 vCPUs (AMD EPYC).", "HSE06 single point in VASP (48 atoms): 1,515 s on 32 vCPUs (Intel Xeon).", "dielectric-dependent hybrid single point in VASP (48 atoms): 1,153 s on 32 vCPUs (Intel Xeon)."]}